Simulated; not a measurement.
{"formula": "Cs4SrSn3Br12", "space_group": "Im-3m", "property": "band gap", "method": {"name": "HSE06, without phonons or spin–orbit coupling, but for the values that name the coupling", "program": "dft", "known_error": "In our tests on 31 oxides and halides of Zn, Cd, Ga, In, Ge, Sn or Sb, HSE06's gap was nearly always narrower than the measured one, by 0.55 eV on average."}, "notes": ["Whether the gap is direct is left open, since the calculated cell is nearly 4 copies of a smaller one, whose bands it folds together.", "The change that spin–orbit coupling makes to the gap is from HSE06 made self-consistent with it.", "If this is a halide perovskite, its gap with the coupling is far too narrow: in our tests by 0.5 eV with germanium, and in static cubic cells by 1.1 to 2.1 with tin and 1.5 with lead."], "values": {"band_gap_eV": 2.01, "gap_type": null, "least_direct_gap_eV": null, "band_gap_with_spin_orbit_eV": 1.72}, "structure": {"cell": {"a": 11.642}, "sites": [["Cs", "8c", 0.25, 0.25, 0.25], ["Sr", "2a", 0, 0, 0], ["Sn", "6b", 0, 0.5, 0.5], ["Br", "12d", 0.25, 0, 0.5], ["Br", "12e", 0.2524, 0, 0]], "relaxed_in": "r²SCAN+rVV10", "starting_structure": "a calculated one from the Alexandria database"}, "ground_state": {"method": "r²SCAN+rVV10", "program": "dft", "energy_above_hull_meV_per_atom": 28, "band_gap_eV": 1.67, "band_gap_with_spin_orbit_eV": 1.4, "magnetic_order": "none"}, "run_times": {"this_property": ["HSE06 single point with band energies (20 atoms, 3×3×3 k-mesh, bands at 2 k-points): 50 s on 16 vCPUs (Intel Xeon).", "HSE06 single point (20 atoms, 2×2×2 k-mesh): 24 s on 16 vCPUs (Intel Xeon).", "HSE06+SOC single point (20 atoms, 2×2×2 k-mesh): 61 s on 32 vCPUs (Intel Xeon).", "Together these used 52 vCPU-minutes."]}}